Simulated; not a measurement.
{"formula": "Ti2VPd9", "space_group": "P4/mmm", "property": "plasma frequency and Fermi velocity", "method": {"name": "r²SCAN", "program": "The DFT code and BoltzTraP2 26.3.1", "known_error": "In our tests on 28 metals, its plasma frequencies missed the measured ones by 13% in the median and were mostly too high, most of all in the magnets Fe and FeSn, at 1.7 and 2.6 times the measured."}, "notes": ["BoltzTraP2 interpolated the bands from 1053 irreducible k-points. The sums over the Fermi surface are at 300 K, without spin–orbit coupling. The plasma frequency is Drude's, unscreened. All electrons are taken to have one mean free path λ, which isn't calculated. Correlations that make electrons heavier are left out.", "These are the figures of the magnetic order that is given, and can change much with that order.", "The remaining notes are on the crystal's structure and ground state.", "r²SCAN can give a metal moments that are too large, or that the real one lacks, and can choose the wrong order."], "caution": "The crystal's structure or ground state is in some doubt; see the notes after the results.", "values": {"plasma_frequency_eV": 2.82, "rms_fermi_velocity_1e5_m_per_s": 4.09, "resistivity_times_mean_free_path_1e-16_ohm_m2": 31.0, "lowest_plasma_frequency_eV": 2.15, "highest_plasma_frequency_eV": 3.1, "resistivity_times_mean_free_path_along_best_axis_1e-16_ohm_m2": 24.5, "resistivity_times_mean_free_path_along_worst_axis_1e-16_ohm_m2": 66.5}, "structure": {"cell": {"a": 3.892, "c": 11.674}, "sites": [["Ti", "2g", 0, 0, 0.3314], ["V", "1a", 0, 0, 0], ["Pd", "1c", 0.5, 0.5, 0], ["Pd", "2e", 0, 0.5, 0.5], ["Pd", "2h", 0.5, 0.5, 0.3341], ["Pd", "4i", 0, 0.5, 0.1684]], "relaxed_in": "r²SCAN", "starting_structure": "a calculated one from the Alexandria database"}, "ground_state": {"method": "r²SCAN", "program": "dft", "energy_above_hull_meV_per_atom": 0, "magnetic_order": "antiferromagnetic", "kind_of_order_is_decided_in_this_method": false}, "notes_on_the_results": {"notes": ["The plasma frequency is 3.10 eV in the ab plane and 2.15 along c, with a root mean square of 2.82. On their own k-mesh, these sums have 0.27 states per eV and atom at the Fermi level.", "The resistivity times λ is 24.5 × 10⁻¹⁶ Ω m² in the ab plane and 66.5 along c, with a harmonic mean of 31.0.", "The remaining notes are on the crystal's structure and ground state.", "The magnetic order is undecided, since the lowest states are too close to rank with confidence."]}, "run_times": {"this_property": ["r²SCAN single point with band energies, 20 runs (24 atoms, 324 k-points, spin-polarised): from 99 s (bands at 36 k-points) to 3.8 min (bands at 175 k-points) on 16 vCPUs, summing to 55 min.", "BoltzTraP2, band interpolation and Boltzmann transport, 5 runs (24 atoms): from 7 s (36 bands, 36 irreducible k-points) to 18 s (42 bands, 1,053 irreducible k-points) on 4 vCPUs (AMD EPYC), summing to 51 s.", "Together these used 15 vCPU-hours."]}}